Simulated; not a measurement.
{"formula": "MgBeSn2As4", "space_group": "I-4", "property": "dielectric response", "method": {"name": "r²SCAN perturbation theory for the field, and r²SCAN+rVV10 finite displacements for the vibrations, at 0 K", "program": "dft", "known_error": "In our tests against measurements, in r²SCAN, electronic permittivities of main-group and closed-shell compounds were typically 4% too high (65 crystals), and static ones under 20 were 4% off (85, mostly measured at room temperature)."}, "notes": ["In our tests on crystals that have gaps under 1.5 eV and no Pb or Bi, the electronic permittivity was up to 40% off.", "The indices and the reflectance, at normal incidence, hold well below the gap and above the vibrations, and the polarisability is by Clausius and Mossotti's relation. A single permittivity is a mean over directions, and the single index and the reflectance follow from the mean electronic permittivity. The principal indices are listed lowest first, and the birefringence is their spread.", "Tensors have x along a and y in the plane of a and b, and a Born tensor is that of the atom at its site's listed position, with a row for each direction of the field. An element's sites are numbered in the structure's order.", "The listed frequencies are harmonic, at Γ and transverse, with each degenerate set given once. Stability away from Γ wasn't calculated.", "The static permittivity is for a cell that keeps its shape, so it leaves out any part from a piezoelectric strain.", "The values leave out spin–orbit coupling.", "The remaining notes are on the crystal's structure and ground state.", "With spin–orbit coupling a gap in r²SCAN+rVV10 is usually too narrow, so it needn't be nearer the real one than the gap without."], "caution": "Some of these results are doubtful; see the notes after them.", "values": {"static_permittivity": 13.1, "electronic_permittivity": 11.0, "ionic_permittivity": 2.15, "refractive_index": 3.31, "principal_refractive_indices": [3.306, 3.312, 3.312], "birefringence": 0.006, "reflectance_below_the_gap": 0.287, "electronic_polarisability_Å3_per_formula_unit": 36.0, "static_permittivity_tensor": [[13.0, 0, 0], [0, 13.0, 0], [0, 0, 13.3]], "electronic_permittivity_tensor": [[11.0, 0, 0], [0, 11.0, 0], [0, 0, 10.9]], "born_charges_e": [{"site": "Mg", "mean": 1.78, "tensor": [[1.75, 0.38, 0], [-0.38, 1.75, 0], [0, 0, 1.85]]}, {"site": "Be", "mean": 1.39, "tensor": [[1.48, -0.48, 0], [0.48, 1.48, 0], [0, 0, 1.21]]}, {"site": "Sn1", "mean": 2.33, "tensor": [[2.07, -0.59, 0], [0.59, 2.07, 0], [0, 0, 2.84]]}, {"site": "Sn2", "mean": 2.44, "tensor": [[2.55, 0.57, 0], [-0.57, 2.55, 0], [0, 0, 2.23]]}, {"site": "As", "mean": -1.99, "tensor": [[-1.84, 0.22, -0.01], [0.17, -2.08, -0.23], [-0.14, -0.44, -2.03]]}], "infrared_active_frequencies_cm-1": [72, 99, 104, 111, 209, 212, 224, 229, 298, 327, 443, 488], "permittivity_that_each_adds": [0.01, 0.1, 0.19, 0.17, 0.3, 0.02, 0.21, 0.21, 0.35, 0.18, 0.31, 0.08], "other_optical_frequencies_cm-1": [176, 184, 202], "highest_polar_longitudinal_frequency_cm-1": 494}, "structure": {"cell": {"a": 5.787, "c": 11.729}, "sites": [["Mg", "2a", 0, 0, 0], ["Be", "2c", 0, 0.5, 0.25], ["Sn", "2b", 0, 0, 0.5], ["Sn", "2d", 0, 0.5, 0.75], ["As", "8g", 0.2217, 0.273, 0.1341]], "relaxed_in": "r²SCAN+rVV10", "starting_structure": "a calculated one from the Open Quantum Materials Database"}, "ground_state": {"method": "r²SCAN+rVV10", "program": "dft", "energy_above_hull_meV_per_atom": 23, "magnetic_order": "none"}, "notes_on_the_results": {"notes": ["The least direct gap is only 0.92 eV in r²SCAN, whose gaps are usually too narrow, so the electronic permittivity and the figures that follow from it may be too large. In our tests r²SCAN's ε∞ was 7% above measurement in GaAs, but 29% in Cu₂O, whose band edge has d states.", "Of the 2.15 that the ions add to the mean permittivity, 0.35 comes from the vibration at 298 cm⁻¹ (kinetic energy 77% Mg and 22% As), 0.31 from that at 443 cm⁻¹ (93% Be) and 0.30 from that at 209 cm⁻¹ (52% Sn and 45% As). The lowest vibration that adds 0.1 or more is at 99 cm⁻¹ (47% As, 39% Sn and 14% Mg), and adds 0.10. The polar vibrations' mean frequency, weighted by what each adds and taken over inverse squares, is 181 cm⁻¹.", "The lowest optical vibration's kinetic energy is 50% Sn and 45% As, and the highest one's 93% Be.", "The remaining notes are on the crystal's structure and ground state.", "At its size, the gap in r²SCAN+rVV10 is typically 20 to 40% too narrow, by our tests, and can be under half the real one."]}, "run_times": {"this_property": ["r²SCAN+rVV10 finite-difference Γ-point phonons with their ground state (8 atoms, 128 k-points): 84 s on 16 vCPUs (AMD EPYC).", "r²SCAN DFPT permittivity and Born charges with their ground state (8 atoms, 128 k-points, 9×9×9 k-mesh for the density and further k-points of its own for the field's response): 2.8 min on 4 vCPUs (AMD EPYC 9R45).", "Together these used 34 vCPU-minutes."]}}